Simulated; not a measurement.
{"formula": "ScNiRuAl", "space_group": "Pmmm", "property": "optical response and colour of a metal", "method": {"name": "r²SCAN", "program": "dft", "known_error": "In our tests on 21 metals, its reflectance near 633 nm missed the measured one by 4 percentage points in the median, but by 19 to 28 in copper, TiN and AuAl₂, and in an earlier test by 38 in VN."}, "notes": ["The spectrum is that of independent particles, without local fields or spin–orbit coupling. The free electrons' damping isn't calculated, but taken as 0.1 eV. The transitions between bands are smeared by 0.1 eV, and their lifetimes, which would smooth peaks and dips, are left out.", "A reflectance is a flat surface's at normal incidence, and the colour is that of its mirror reflection in daylight. They and ε are means over polarisations. The film is free-standing and has that mean ε, and the sunlight is AM1.5G. The sphere is far smaller than the wavelength, and a value for a range is a mean over photon energy.", "The lowest plasmon is taken as the first energy at which ε₁ rises through zero with an ε₂ under 2, or under 5 if that zero is sharp. The strongest peak of energy loss can lie far higher. Over 8 eV ε₁ often grazes zero, so the plasmon can be many eV wide, and another zero could have counted. Its energy hasn't been tested against measurement."], "structure": {"cell": {"a": 3.169, "b": 4.23, "c": 4.222}, "sites": [["Sc", "1a", 0, 0, 0], ["Ni", "1f", 0.5, 0.5, 0], ["Ru", "1d", 0.5, 0, 0.5], ["Al", "1g", 0, 0.5, 0.5]], "relaxed_in": "r²SCAN", "starting_structure": "a calculated one from the Alexandria database"}, "values": {"unscreened_plasma_energy_of_free_electrons_eV": 3.08, "least_unscreened_plasma_energy_over_polarisations_eV": 2.87, "polarisation_of_plasmon_and_onset": "along a", "lowest_plasmon_eV": 15.81, "interband_onset_eV": null, "reflectance_percent": {"450 nm": 42, "550 nm": 54, "633 nm": 56, "650 nm": 56}, "permittivity_at_633_nm": {"ε1": -2.4, "ε2": 20}, "interband_ε2": {"0.5 eV": 55, "0.75 eV": 42, "1 eV": 33, "1.25 eV": 35, "1.5 eV": 34, "2 eV": 19, "3 eV": 12, "5 eV": 13}, "plasmonic_quality_−ε1/ε2_at_633_nm": 0.12, "colour_CIELAB": {"L*": 77, "a*": 1, "b*": 11, "C*": 11}, "sunlight_absorbed_by_an_opaque_piece_percent": 44, "daylight_through_a_10_nm_film_percent": 29, "width_of_hyperbolic_range_eV": 0.0, "absorption_of_a_small_sphere_in_water_um2_per_um3": {"400 to 700 nm": 17, "700 to 1350 nm": 4.3}, "mean_interband_ε2_from_800_to_2500_nm": 38}, "ground_state": {"method": "r²SCAN", "program": "dft", "energy_above_hull_meV_per_atom": 8, "magnetic_order": "none"}, "notes_on_the_results": {"notes": ["The free electrons' plasma energy is 3.08 eV (3.3 along a, 2.9 along b and 3.1 along c). The plasmon is given for light polarised along a, where the crystal conducts best. That polarisation's ε₁ first rises through zero at 0.62 eV, but with an ε₂ of 28 that is too damped to count as a plasmon. The lowest zero that is sharp, or has little loss, is the plasmon at 15.81 eV.", "Up to 8 eV, the mean ε₂ of the transitions between bands has a local peak of 16 at 4.2 eV. For light polarised along a, the ε₂ of the transitions between bands is already over 1 at 0.3 eV, the lowest energy that is looked at, so no onset is given. A clear window, in which it stays under 1 just above the plasmon, is looked for only where the plasmon lies under 5 eV.", "At 633 nm, by axis, ε is −2.5 + 21i along a, −6.3 + 21i along b and 1.7 + 18i along c. Depending on the polarisation, it reflects 57% along a, 61% along b and 50% along c, a contrast of 10 points by the unrounded values.", "Between 0.5 and 5 eV, a small sphere of it in water absorbs with its most prominent peak at 3.12 eV, where its cross-section for each volume is 24 μm² per μm³ and ε is 1.5 + 7.7i for the polarisation that absorbs most. By 5 eV that cross-section has risen further, to 42. The sphere's plasmon needs ε₁ near −3.5 and a small ε₂.", "From 1.68 eV to 2.74 eV, ε₁ is negative for one polarisation and positive for another, and that is the widest of several such stretches. But to count as hyperbolic it has to be larger in size than ε₂ in both, and no such range is 0.05 eV wide. Within that stretch it comes nearest at 2.45 eV, where ε is 0.43 + 11i along a, −2.9 + 10i along b and 3.7 + 13i along c."]}, "run_times": {"this_property": ["r²SCAN single point with independent-particle optics (4 atoms, 1,024 k-points, 59 bands, k·p interpolation between the k-points): 50 s on 4 vCPUs (AMD EPYC)."]}}